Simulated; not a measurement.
{"formula": "Cs2CdZnCl6", "space_group": "Fm-3m", "property": "electric field gradients and quadrupole couplings", "method": {"name": "r²SCAN+rVV10", "program": "dft", "known_error": "In our tests on 74 crystals, 83 quadrupole couplings of various elements lay typically 10% from the measured ones, and within 25% four times in five, though small ones can be far off."}, "notes": ["The gradients are for atoms at rest. Vzz is the tensor's principal value of largest size. A coupling is the size of eQVzz/h, for the isotope's tabulated quadrupole moment Q (Stone, IAEA, INDC(NDS)-0833, 2021).", "The remaining notes are on the crystal's structure and ground state.", "The gap of a halide in r²SCAN+rVV10 is typically 25 to 35% too narrow, by our tests."], "values": {"sites": {"Cs": {"Vzz_1e21_V_per_m2": 0.0}, "Cd": {"Vzz_1e21_V_per_m2": 0.0}, "Zn": {"Vzz_1e21_V_per_m2": 0.0}, "Cl": {"Vzz_1e21_V_per_m2": 13.8, "asymmetry": 0.0, "Vzz_axis": "along ⟨100⟩ (along its bonds to Cd and Zn)", "isotope": "35Cl", "quadrupole_coupling_size_MHz": 27.2, "highest_NQR_line_MHz": 13.6}}}, "structure": {"cell": {"a": 10.182}, "sites": [["Cs", "8c", 0.25, 0.25, 0.25], ["Cd", "4a", 0, 0, 0], ["Zn", "4b", 0.5, 0.5, 0.5], ["Cl", "24e", 0.2577, 0, 0]], "relaxed_in": "r²SCAN+rVV10", "starting_structure": "a calculated one from the Alexandria database"}, "ground_state": {"method": "r²SCAN+rVV10", "program": "dft", "energy_above_hull_meV_per_atom": 21, "magnetic_order": "none"}, "notes_on_the_results": {"notes": ["Among the atoms of Cl, Vzz lies along 3 different directions.", "By Löwdin's projections, Cl's p orbital along the axis of Vzz holds 1.79 electrons, and the two across it 1.90 each on average. These counts move charge from anions to cations, so they compare only between sites with like neighbours, and to about 0.03 electron. In our tests an imbalance of under 0.2 electron followed the gradient poorly."]}, "run_times": {"this_property": ["r²SCAN+rVV10 single point with electric field gradients (10 atoms, 6×6×6 k-mesh): 15 s on 4 vCPUs (Intel Xeon).", "r²SCAN+rVV10 single point (10 atoms, 6×6×6 k-mesh): 17 s on 4 vCPUs (Intel Xeon).", "Together these used 2.1 vCPU-minutes."]}}